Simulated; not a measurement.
{"formula": "NaUO3Cl", "space_group": "P2_1/m", "property": "Bader charges", "method": {"name": "r²SCAN+rVV10, with Bader's analysis of the density", "program": "our DFT code", "known_error": "In our tests on over 100 crystals, our DFT code's and VASP's mean charges of an element differed by 0.01 e in the median, and by about 0.3 e at most, in perchlorates, where our DFT code's match a calculation with all the electrons."}, "notes": ["Sites are numbered by element in the order of the structure's list, and are given only where an element's atoms differ by 0.05 e or more.", "A Bader charge is not an oxidation state: in a salt it's usually smaller, and in an alloy it also counts how the atoms share the space.", "Our own script averages the atoms' charges, and gives any maximum of the density on a bond between two like atoms of a non-metal or metalloid to those atoms.", "The values leave out spin–orbit coupling.", "The remaining notes are on the crystal's structure and ground state.", "Where empty 5f levels set the gap, that in r²SCAN+rVV10 can be far narrower than a hybrid functional's, and we haven't tested it against measurement.", "With spin–orbit coupling a gap in r²SCAN+rVV10 is usually too narrow, so it needn't be nearer the real one than the gap without."], "structure": {"cell": {"a": 6.15, "b": 4.009, "c": 8.674, "beta": 94.12}, "sites": [["Na", "2e", 0.118, 0.25, 0.1841], ["U", "2e", 0.3981, 0.25, 0.8262], ["O", "2e", 0.1237, 0.25, 0.8974], ["O", "2e", 0.5156, 0.25, 0.0859], ["O", "2e", 0.6678, 0.25, 0.7525], ["Cl", "2e", 0.7736, 0.25, 0.3866]], "relaxed_in": "r²SCAN+rVV10", "starting_structure": "a calculated one, made by putting other elements into a structure from the Materials Project or the Crystallography Open Database and relaxing it with the learned potential PET-OMat"}, "values": {"mean_charges_e": {"Na": 0.9, "U": 2.97, "O": -1.06, "Cl": -0.68}, "charges_of_unlike_sites_e": {"O1": -1.04, "O2": -1.17, "O3": -0.99}, "mean_basin_volumes_Å3": {"Na": 9.0, "U": 15.0, "O": 15.6, "Cl": 34.4}}, "ground_state": {"method": "r²SCAN+rVV10", "program": "our DFT code", "energy_above_hull_meV_per_atom": 22, "magnetic_order": "none"}, "run_times": {"this_property": ["Our DFT code, r²SCAN+rVV10 single point with Bader charges (12 atoms, 192 k-points): 23 s on 16 vCPUs (Intel Xeon)."]}}